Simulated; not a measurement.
{"formula": "Au14SnGe", "space_group": "Amm2", "property": "plasma frequency and Fermi velocity", "method": {"name": "r²SCAN", "program": "The DFT code and BoltzTraP2 26.3.1", "known_error": "In our tests on 28 metals, its plasma frequencies missed the measured ones by 13% in the median and were mostly too high, most of all in the magnets Fe and FeSn, at 1.7 and 2.6 times the measured."}, "notes": ["BoltzTraP2 interpolated the bands from 6118 irreducible k-points. The sums over the Fermi surface are at 300 K, without spin–orbit coupling. The plasma frequency is Drude's, unscreened. All electrons are taken to have one mean free path λ, which isn't calculated. Correlations that make electrons heavier are left out."], "values": {"plasma_frequency_eV": 5.93, "rms_fermi_velocity_1e5_m_per_s": 9.1, "resistivity_times_mean_free_path_1e-16_ohm_m2": 13.5, "lowest_plasma_frequency_eV": 5.82, "highest_plasma_frequency_eV": 5.99, "resistivity_times_mean_free_path_along_best_axis_1e-16_ohm_m2": 12.7, "resistivity_times_mean_free_path_along_worst_axis_1e-16_ohm_m2": 14.0}, "structure": {"cell": {"a": 9.589, "b": 5.923, "c": 10.103}, "sites": [["Au", "2a", 0, 0, 0], ["Au", "2a", 0, 0, 0.5003], ["Au", "4c", 0.2479, 0, 0.1676], ["Au", "4c", 0.251, 0, 0.6668], ["Au", "4d", 0, 0.2488, 0.7487], ["Au", "4e", 0.5, 0.2477, 0.2513], ["Au", "8f", 0.2474, 0.2481, 0.4171], ["Sn", "2b", 0.5, 0, 0.9985], ["Ge", "2b", 0.5, 0, 0.5041]], "relaxed_in": "r²SCAN", "starting_structure": "a calculated one from the Alexandria database"}, "ground_state": {"method": "r²SCAN", "program": "dft", "energy_above_hull_meV_per_atom": 65, "magnetic_order": "none"}, "notes_on_the_results": {"notes": ["The plasma frequency is 5.99 eV along b, 5.97 along a and 5.82 along c, with a root mean square of 5.93. On their own k-mesh, these sums have 0.29 states per eV and atom at the Fermi level.", "The resistivity times λ is 12.7 × 10⁻¹⁶ Ω m² along b, 13.9 along a and 14.0 along c, with a harmonic mean of 13.5."]}, "run_times": {"this_property": ["r²SCAN single point with band energies, 25 runs (16 atoms, 180 k-points): from 19 s (bands at 55 k-points) to 4.0 min (bands at 556 k-points) on 16 vCPUs (Intel Xeon), summing to 50 min.", "BoltzTraP2, band interpolation and Boltzmann transport, 5 runs (16 atoms, 6 bands): from 7 s (55 irreducible k-points) to 34 s (2,288 irreducible k-points) on 4 vCPUs (Intel Xeon), summing to 78 s.", "BoltzTraP2, band interpolation and Boltzmann transport (16 atoms, 6 bands, 6,118 irreducible k-points): 1.9 min on 32 vCPUs (Intel Xeon).", "Together these used 14 vCPU-hours."]}}